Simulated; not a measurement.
{"formula": "LaBSe3", "space_group": "Pna2_1", "property": "orbital make-up of the electronic states", "method": {"name": "r²SCAN, with Löwdin's projections of the states", "program": "our DFT code", "known_error": "In our tests on 61 crystals, our DFT code and VASP agreed within 0.05 eV on a centre and 1 point on a share nine times in ten, but another choice of orbitals often changes a share by 10 to 60% of itself, and typically moves a centre by 0.1 eV, or by 0.3 for an early metal's d and 0.7 for a metal's p."}, "notes": ["Our DFT code projects the states on free atoms' orbitals, made orthogonal by Löwdin's method, and our own script averages over energy, so counts and shares are approximate.", "A shell's centre is the mean energy of the middle 80% of its filled states, over all its element's atoms, and its marks are the means around their 10% and 90% points. Its count includes its share of the bonds, so a formally empty shell has one too.", "Energies are from the valence-band top, and states are counted down to −12 eV, or −17 for La 5d, B 2p and Se 4p. A shell may have gaps between its marks, so its centre is a mean and needn't be a level. Weight in a distant band can pull a mark far out, and the centre too.", "The shares of the highest filled and the lowest empty state are means over any states that are degenerate with them. Those within 0.3 eV can differ, since a flatter band nearby can outweigh that state.", "The rest of the states lies in shells that aren't named, such as most elements' outer s, or in no orbital, as between the atoms. Most metals' empty p shells aren't projected on, so their neighbours' counts and shares take in part of that weight.", "The d shell of La is wide enough to take in part of the neighbours' states, so its weight in the filled states can be too high.", "The f shell of La is empty in the free atom, so its count is mixed in from other states, and its weight in the filled states depends much on the projection.", "r²SCAN puts the empty f levels of La too low, so their share of the lowest empty states can be too high.", "These states are calculated without spin–orbit coupling, which would split Se 4p.", "The remaining notes are on the crystal's structure and ground state.", "The gap in r²SCAN is typically 20 to 30% too narrow, by our tests."], "structure": {"cell": {"a": 8.108, "b": 6.341, "c": 9.466}, "sites": [["La", "4a", 0.1146, 0.0724, 0], ["B", "4a", 0.1463, 0.5983, 0.1705], ["Se", "4a", 0.0001, 0.5964, 0.0085], ["Se", "4a", 0.175, 0.8422, 0.2949], ["Se", "4a", 0.2013, 0.8634, 0.703]], "relaxed_in": "r²SCAN", "starting_structure": "a calculated one from the Open Quantum Materials Database"}, "values": {"filled_shells": {"La 5d": {"electrons_per_atom": 1.7, "centre_eV": null, "lower_mark_eV": null, "upper_mark_eV": -0.8}, "La 4f": {"electrons_per_atom": 0.2, "centre_eV": -1.3, "lower_mark_eV": -3.3, "upper_mark_eV": -0.3}, "B 2p": {"electrons_per_atom": 2.3, "centre_eV": null, "lower_mark_eV": null, "upper_mark_eV": -1.8}, "Se 4p": {"electrons_per_atom": 4.4, "centre_eV": -2.23, "lower_mark_eV": -5.1, "upper_mark_eV": -0.5}}, "shares_within_0.3_eV_of_the_valence_band_top_percent": {"Se 4p": 88, "La 5d": 5, "La 4f": 2, "B 2p": 2, "the rest": 3}, "shares_within_0.3_eV_of_the_conduction_band_bottom_percent": {"La 4f": 31, "B 2p": 29, "La 5d": 23, "Se 4p": 10, "the rest": 7}, "shares_of_the_highest_filled_state_percent": {"Se 4p": 88, "La 5d": 7, "B 2p": 3, "La 4f": 1, "the rest": 2}, "shares_of_the_lowest_empty_state_percent": {"B 2p": 38, "La 5d": 25, "La 4f": 20, "Se 4p": 10, "the rest": 6}}, "ground_state": {"method": "r²SCAN", "program": "our DFT code", "energy_above_hull_meV_per_atom": 39, "magnetic_order": "none"}, "notes_on_the_results": {"notes": ["Part of La 5d lies far down, among the s bands, which pull its lower mark down to −10.9 eV, and can pull its centre too, which comes out at −2.96 eV, so neither is given as a value.", "Part of B 2p lies far down, among the s bands, which pull its lower mark down to −12.5 eV, and can pull its centre too, which comes out at −5.63 eV, so neither is given as a value."]}, "run_times": {"this_property": ["Our DFT code, r²SCAN single point with density of states (20 atoms, 36 k-points, 378-point k-mesh for the density of states): 76 s on 16 vCPUs (AMD EPYC)."]}}